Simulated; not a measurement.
{"subject": "Diffusion of Ta in place of Al, with one Al vacancy, along the Σ5 (310)[001] symmetric tilt boundary of RhAl (CsCl type)", "series": ["Vacancies, alone or with a guest, diffusing along the Σ5 (310)[001] symmetric tilt boundary of RhAl (CsCl type), in which the moving element changes", "Diffusion of Ta in place of Al, with one Al vacancy, along grain boundaries of RhAl (CsCl type), in which the boundary changes"], "method": "Plane-wave PAW r²SCAN, at a cutoff of 450 eV, with no spin–orbit coupling, zero-point energy, tunnelling or entropy. The periodic cell has 156 sites and one defect, 8.9 Å from its images. Its size is fixed, as are the atoms at its second boundary, 12.7 Å away. The perfect crystal's cell has 128 sites, and meshes that are about as dense. A learned potential proposed the defect's forms and the hops between them, some of several atoms at once, within about 4.5 Å of the boundary. An optimiser of ours then relaxed on r²SCAN's forces the forms that might be lowest, and the forms and saddles of the lowest routes, aiming at 0.03 eV/Å, on 5 k-points and with a Gaussian smearing of 0.25 eV. Those runs had no spin. It passed by those of the host's hops that the potential, corrected by the case's DFT results, put about 0.3 eV or more under their route's top. Hops in which atoms pass from site to site in a ring round the cell, or that take an antisite about half its width from the rest of the defect, were left out. Each relaxed hop was traced from end to end, in steps that move no atom by more than about 1 Å, so a short one may have no points but its ends and its top. No frequencies were calculated. Each energy is a single point on 27 k-points, with a search for lower electronic states, extrapolated from a smearing of 0.15 eV. There the program solves a few k-points and interpolates to the rest, and the search's trials take a coarser mesh. The other methods are such single points on r²SCAN's deciding structures, on 27 k-points, scaled to their own volume of RhAl: PBEsol (360 eV, lengths × 0.9977) and RPBE (360 eV, lengths × 1.0142). Lengths, charges and moments are r²SCAN's. A route is a chain of hops that carries Ta on without end, at least partly along the named direction, and its migration barrier is its highest point over that defect's lowest form. A guest and its vacancy or extra atom travel together, within about half the cell's width, so routes on which they part are left out. Of the host's atoms only Al was sent from site to site, so forms and routes with antisites weren't sought, though any that turned up count. They could raise or lower the barrier. Each migration barrier counts from the lowest state in its own cell, so where the boundary binds the mover it can have a higher one than the crystal and still carry more.", "known_errors": "In random cases without a gap, a second search, twice as hard and on another potential, changed the easiest direction's value by 0.03 eV on average (2% of the mean value), and by over 0.1 eV in 4 of 32, and the other direction's by 0.02 eV on average (1% of the mean value), and by over 0.1 eV in 3 of 32. In tests, mostly of metals' grain boundaries, a new search in a cell of about twice the area changed the easiest direction's value by 0.15 eV on average (8% of the mean value), and by over 0.1 eV in 7 of 12, and the other direction's by 0.13 eV on average (6% of the mean value), and by over 0.1 eV in 3 of 11. One ordered boundary or interface at 0 K isn't a real one, which is more disordered and has many routes. ", "lab_check": "Too few measurements could be compared to pass or fail our migration barriers in conducting compounds. The mean error of r²SCAN was 1.56 eV for 3 loosely measured activation energies of guests in films of TiN (205% of their size, with all of ours too high). Such measurements disagree widely, and a film may have open gaps between its grains.", "clean_boundary": {"method": "r²SCAN", "crystal": "CsCl type", "sigma": 5, "disorientation_deg": 36.87, "energy_J_m2": 1.503, "excess_volume_A": 0.47, "work_of_separation_J_m2": 3.5, "roomiest_hole_radius_A": 2.24, "roomiest_hole_radius_in_the_bulk_A": 1.67, "repeat_in_coincidence_cells": 1, "found_by": "A search of 1,000 trials on interatomic potentials, ranked by the learned PET-MAD, varied the grains' slide, the boundary's number of atoms and its repeat, at the crystal's composition. r²SCAN relaxed the lowest candidates, and this is the lowest of those that ended soundly, or the simplest that ties with it."}, "in_the_perfect_crystal": [{"defect": "Ta in place of Al, with one Al vacancy", "searched": {"PET-MAD": {"starts": 20, "forms": 4, "paths": 5}, "r²SCAN": {"forms": 4, "paths": 1}}, "forms": [{"form": "A", "Ta": {"neighbours_A": {"Rh": [2.56, 2.56, 2.56, 2.57, 2.65, 2.65, 2.65, 2.65], "Al": [3.0, 3.0, 3.0, 3.0, 3.08]}, "next_atom_beyond_those_A": 4.13, "Voronoi_volume_A3": 13.9, "from_the_nearest_Al_site_A": 0.08, "Bader_charge_e": 1.53}, "emptiest_Al_site_before_it_was_emptied": {"neighbours_A": {"Rh": [2.58, 2.58, 2.58, 2.58, 2.58, 2.58, 2.58, 2.58], "Al": [2.98, 2.98, 2.98, 2.98, 2.98, 2.98]}, "next_atom_beyond_those_A": 4.21, "Voronoi_volume_A3": 13.2}, "nearest_atom_to_that_site_now_A": 2.59, "Ta_to_that_A": 2.9, "over_the_lowest_form_eV": {"r²SCAN": 0.0}}, {"form": "B", "Ta": {"neighbours_A": {"Rh": [2.58, 2.6, 2.6, 2.6, 2.62, 2.62, 2.62, 2.64], "Al": [2.99, 3.0, 3.0, 3.03, 3.03, 3.03]}, "next_atom_beyond_those_A": 4.2, "Voronoi_volume_A3": 13.7, "from_the_nearest_Al_site_A": 0.04, "Bader_charge_e": 1.55}, "emptiest_Al_site_before_it_was_emptied": {"neighbours_A": {"Rh": [2.58, 2.58, 2.58, 2.58, 2.58, 2.58, 2.58, 2.58], "Al": [2.98, 2.98, 2.98, 2.98, 2.98, 2.98]}, "next_atom_beyond_those_A": 4.21, "Voronoi_volume_A3": 13.2}, "nearest_atom_to_that_site_now_A": 2.54, "Ta_to_that_A": 5.12, "over_the_lowest_form_eV": {"r²SCAN": 0.04}}, {"form": "C", "Ta": {"neighbours_A": {"Rh": [2.58, 2.58, 2.61, 2.61, 2.61, 2.61, 2.62, 2.63], "Al": [2.99, 2.99, 3.0, 3.0, 3.03, 3.03]}, "next_atom_beyond_those_A": 4.2, "Voronoi_volume_A3": 13.6, "from_the_nearest_Al_site_A": 0.03, "Bader_charge_e": 1.54}, "emptiest_Al_site_before_it_was_emptied": {"neighbours_A": {"Rh": [2.58, 2.58, 2.58, 2.58, 2.58, 2.58, 2.58, 2.58], "Al": [2.98, 2.98, 2.98, 2.98, 2.98, 2.98]}, "next_atom_beyond_those_A": 4.21, "Voronoi_volume_A3": 13.2}, "nearest_atom_to_that_site_now_A": 2.58, "Ta_to_that_A": 4.18, "over_the_lowest_form_eV": {"r²SCAN": 0.08}}], "main_hops": [{"hop": 1, "between_forms": ["A", "A"], "atoms_that_move_A": [["Ta", 2.82]], "Ta_at_the_top": {"neighbours_A": {"Rh": [2.39, 2.39, 2.39, 2.39]}, "next_atom_beyond_those_A": 3.3, "Voronoi_volume_A3": 17.9, "Bader_charge_e": 1.53}, "top_over_its_two_ends_eV": {"r²SCAN": [3.59, 3.59]}, "top_over_the_lowest_form_eV": {"r²SCAN": 3.59}}], "lowest_route_in_any_direction": {"hops_in_a_repeat": 5, "repeat_A": 2.98, "highest_hop": 1, "migration_barrier_eV": {"r²SCAN": 3.59, "PBEsol": 3.48, "RPBE": 3.23}}}], "at_the_boundary": [{"defect": "Ta in place of Al, with one Al vacancy", "searched": {"PET-MAD": {"starts": 91, "forms": 80, "paths": 124}, "r²SCAN": {"forms": 13, "paths": 6}}, "forms": [{"form": "A", "Ta": {"height_A": 0.0, "neighbours_A": {"Rh": [2.58, 2.58, 2.88, 2.88, 2.9, 2.9], "Al": [2.82]}, "next_atom_beyond_those_A": 3.21, "Voronoi_volume_A3": 18.5, "from_the_nearest_Al_site_A": 1.33}, "emptiest_Al_site_before_it_was_emptied": {"height_A": 1.3, "neighbours_A": {"Rh": [2.5, 2.5, 2.53, 2.53, 2.62, 2.62], "Al": [2.6, 2.84, 2.9, 2.98, 2.98, 3.13]}, "next_atom_beyond_those_A": 3.96, "Voronoi_volume_A3": 14.2}, "nearest_atom_to_that_site_now_A": 1.33, "Ta_to_that_A": 1.33, "over_the_lowest_form_eV": {"r²SCAN": 0.0}}, {"form": "B", "Ta": {"height_A": 1.15, "neighbours_A": {"Rh": [2.5, 2.53, 2.59, 2.65, 2.67, 2.73], "Al": [2.6, 2.97, 3.02, 3.04, 3.16]}, "next_atom_beyond_those_A": 3.56, "Voronoi_volume_A3": 15.7, "from_the_nearest_Al_site_A": 0.23}, "emptiest_Al_site_before_it_was_emptied": {"height_A": 1.3, "neighbours_A": {"Rh": [2.5, 2.5, 2.53, 2.53, 2.62, 2.62], "Al": [2.6, 2.84, 2.9, 2.98, 2.98, 3.13]}, "next_atom_beyond_those_A": 3.96, "Voronoi_volume_A3": 14.2}, "nearest_atom_to_that_site_now_A": 2.25, "Ta_to_that_A": 2.88, "over_the_lowest_form_eV": {"r²SCAN": 1.0}}, {"form": "C", "Ta": {"height_A": 1.96, "neighbours_A": {"Rh": [2.47, 2.47, 2.67, 2.67, 2.72, 2.72, 2.76, 2.76], "Al": [2.99, 3.0, 3.05, 3.17]}, "next_atom_beyond_those_A": 3.88, "Voronoi_volume_A3": 15.0, "from_the_nearest_Al_site_A": 0.11}, "emptiest_Al_site_before_it_was_emptied": {"height_A": 3.06, "neighbours_A": {"Rh": [2.47, 2.47, 2.59, 2.59, 2.6, 2.6, 2.61, 2.61], "Al": [2.95, 2.98, 2.98, 2.98, 3.01, 3.2]}, "next_atom_beyond_those_A": 4.18, "Voronoi_volume_A3": 13.2}, "nearest_atom_to_that_site_now_A": 2.41, "Ta_to_that_A": 2.9, "over_the_lowest_form_eV": {"r²SCAN": 1.4}}, {"form": "D", "Ta": {"height_A": 2.93, "neighbours_A": {"Rh": [2.45, 2.45, 2.61, 2.61, 2.66, 2.66, 2.72, 2.72], "Al": [3.0, 3.0, 3.07, 3.08, 3.14]}, "next_atom_beyond_those_A": 4.15, "Voronoi_volume_A3": 14.1, "from_the_nearest_Al_site_A": 0.15}, "emptiest_Al_site_before_it_was_emptied": {"height_A": 1.94, "neighbours_A": {"Rh": [2.51, 2.51, 2.64, 2.64, 2.69, 2.69, 2.71, 2.71], "Al": [2.9, 2.98, 2.98, 3.01, 3.16]}, "next_atom_beyond_those_A": 3.88, "Voronoi_volume_A3": 14.4}, "nearest_atom_to_that_site_now_A": 2.52, "Ta_to_that_A": 2.88, "over_the_lowest_form_eV": {"r²SCAN": 1.51}}], "main_hops": [{"hop": 1, "between_forms": ["B", "B"], "atoms_that_move_A": [["Ta", 2.77]], "Ta_at_the_top": {"height_A": 0.98, "neighbours_A": {"Rh": [2.41, 2.43, 2.46], "Al": [2.71, 2.72]}, "next_atom_beyond_those_A": 3.25, "Voronoi_volume_A3": 18.2, "moment_muB": 0.2}, "top_over_its_two_ends_eV": {"r²SCAN": [1.5, 1.5]}, "top_over_the_lowest_form_eV": {"r²SCAN": 2.49}}, {"hop": 2, "between_forms": ["C", "D"], "atoms_that_move_A": [["Ta", 2.77]], "Ta_at_the_top": {"height_A": 2.29, "neighbours_A": {"Rh": [2.3, 2.3, 2.49, 2.49]}, "next_atom_beyond_those_A": 3.29, "Voronoi_volume_A3": 18.8}, "top_over_its_two_ends_eV": {"r²SCAN": [3.16, 3.05]}, "top_over_the_lowest_form_eV": {"r²SCAN": 4.56}}], "lowest_route_along_[001]": {"hops_in_a_repeat": 5, "repeat_A": {"[001]": 2.98, "[1-30]": 0.0}, "highest_hop": 1, "migration_barrier_eV": {"r²SCAN": 2.49, "PBEsol": 2.47, "RPBE": 2.23}}, "lowest_route_along_[1-30]": {"hops_in_a_repeat": 21, "repeat_A": {"[001]": 0.0, "[1-30]": 9.42}, "highest_hop": 2, "migration_barrier_eV": {"r²SCAN": 4.56, "PBEsol": 4.54, "RPBE": 4.05}}}], "result": {"in the perfect crystal": {"migration_barrier_eV": {"r²SCAN": 3.59, "PBEsol": 3.48, "RPBE": 3.23}}, "along [001]": {"migration_barrier_eV": {"r²SCAN": 2.49, "PBEsol": 2.47, "RPBE": 2.23}}, "along [1-30]": {"migration_barrier_eV": {"r²SCAN": 4.56, "PBEsol": 4.54, "RPBE": 4.05}}, "segregation_energy_eV_negative_if_bound": {"r²SCAN": -1.3, "PBEsol": -1.31, "RPBE": -1.08}, "easiest_top_over_the_lowest_state_in_the_perfect_crystal_eV": {"r²SCAN": 1.19, "PBEsol": 1.16, "RPBE": 1.15}, "easiest_direction_less_the_perfect_crystal_eV": {"r²SCAN": -1.1, "PBEsol": -1.01, "RPBE": -1.0}, "agreement": "The methods agree on the sign. In r²SCAN, PBEsol and RPBE the migration barrier is lower along the boundary. They span 0.10 eV, or 9% of the largest.", "with_the_segregation_energy_counted": {"about": "That difference plus the segregation energy is the change in the activation energy of the flux that this defect carries, while it's dilute and in equilibrium with the perfect crystal. A strongly bound one soon fills its sites, and then gains less. Another defect may carry more.", "easiest_direction_less_the_perfect_crystal_eV": {"r²SCAN": -2.4, "PBEsol": -2.32, "RPBE": -2.08}, "agreement": "The methods agree on the sign. In r²SCAN, PBEsol and RPBE that flux has a lower activation energy along the boundary. They span 0.32 eV, or 13% of the largest."}, "log10_rates": {"about": "The common logarithm of (kT/h) exp(−E/kT), per second, with that migration barrier as E. The prefactor is assumed, and entropies and correlation are left out, so it may be off by a few powers of ten. It's for a defect that is already there.", "at_100_C": {"easiest direction": {"r²SCAN": -20.7, "PBEsol": -20.5, "RPBE": -17.2, "spread": 3.5}, "perfect crystal": {"r²SCAN": -35.6, "PBEsol": -34.1, "RPBE": -30.7, "spread": 4.9}}, "at_400_C": {"easiest direction": {"r²SCAN": -5.5, "PBEsol": -5.3, "RPBE": -3.5, "spread": 2.0}, "perfect crystal": {"r²SCAN": -13.7, "PBEsol": -12.9, "RPBE": -11.0, "spread": 2.7}}}}, "structures": {"of": "Ta in place of Al, with one Al vacancy, at the boundary, relaxed in r²SCAN", "cell_A": [[8.9356, 0.0, 0.0], [0.0, 9.419, 0.0], [0.0, 0.0, 25.4271]], "boundary_at_z_A": 12.71, "symbols": "Rh Rh Rh Rh Rh Rh Rh Rh Rh Al Al Al Al Al Al Al Al Al Al Al Al Al Al Al Rh Rh Rh Rh Rh Rh Rh Rh Rh Rh Rh Rh Rh Rh Rh Rh Rh Rh Rh Rh Rh Rh Rh Rh Rh Rh Rh Rh Rh Rh Rh Rh Rh Rh Rh Rh Rh Rh Rh Rh Rh Rh Rh Rh Rh Rh Rh Rh Rh Rh Rh Rh Rh Rh Rh Rh Rh Rh Rh Rh Rh Rh Rh Rh Rh Rh Rh Rh Rh Al Al Al Al Al Al Al Al Al Al Al Al Al Al Al Al Al Al Al Al Al Al Al Al Al Al Al Al Al Al Al Al Al Al Al Al Al Al Al Al Al Al Al Al Al Al Al Al Al Al Al Al Al Al Al Al Al Al Al Al Al Ta", "lowest_form_A": [[0.0, 4.36, 0.0], [0.0, 1.32, 1.29], [0.0, 1.32, 24.13], [2.98, 4.36, 0.0], [2.98, 1.32, 1.29], [2.98, 1.32, 24.13], [5.96, 4.36, 0.0], [5.96, 1.32, 1.29], [5.96, 1.32, 24.13], [1.49, 8.92, 0.0], [1.49, 6.07, 1.3], [1.49, 3.24, 1.94], [1.49, 3.24, 23.49], [1.49, 6.07, 24.12], [4.47, 8.92, 0.0], [4.47, 6.07, 1.3], [4.47, 3.24, 1.94], [4.47, 3.24, 23.49], [4.47, 6.07, 24.12], [7.45, 8.92, 0.0], [7.45, 6.07, 1.3], [7.45, 3.24, 1.94], [7.45, 3.24, 23.49], [7.45, 6.07, 24.12], [0.0, 7.96, 2.09], [-0.0, 5.1, 3.07], [-0.0, 2.35, 4.04], [-0.0, 8.94, 4.97], [-0.0, 6.11, 5.88], [0.0, 3.3, 6.89], [0.0, 0.49, 7.8], [0.0, 7.07, 8.7], [0.03, 4.3, 9.72], [0.05, 1.49, 10.77], [-0.02, 8.05, 11.42], [-0.02, 5.17, 12.72], [-0.01, 8.04, 14.01], [0.06, 1.49, 14.66], [0.04, 4.3, 15.71], [0.0, 7.07, 16.72], [0.0, 0.49, 17.63], [0.01, 3.3, 18.54], [0.0, 6.11, 19.55], [0.0, 8.94, 20.45], [0.0, 2.35, 21.39], [0.0, 5.1, 22.36], [-0.0, 7.96, 23.34], [2.98, 7.96, 2.09], [2.98, 5.1, 3.07], [2.98, 2.35, 4.04], [2.98, 8.94, 4.97], [2.98, 6.11, 5.88], [2.97, 3.3, 6.89], [2.98, 0.49, 7.8], [2.97, 7.07, 8.7], [2.94, 4.3, 9.72], [2.92, 1.5, 10.78], [2.99, 8.05, 11.42], [3.0, 5.18, 12.72], [2.99, 8.05, 14.01], [2.92, 1.5, 14.65], [2.94, 4.3, 15.71], [2.98, 7.07, 16.72], [2.98, 0.49, 17.63], [2.98, 3.3, 18.54], [2.98, 6.11, 19.55], [2.98, 8.94, 20.45], [2.98, 2.35, 21.39], [2.98, 5.1, 22.36], [2.98, 7.96, 23.34], [5.96, 7.96, 2.09], [5.96, 5.1, 3.07], [5.96, 2.35, 4.04], [5.96, 8.94, 4.98], [5.96, 6.11, 5.89], [5.96, 3.3, 6.89], [5.96, 0.49, 7.79], [5.96, 7.06, 8.71], [5.96, 4.29, 9.68], [5.95, 1.46, 10.68], [5.96, 8.08, 11.43], [5.96, 5.07, 12.72], [5.96, 8.08, 13.99], [5.96, 1.46, 14.75], [5.96, 4.29, 15.74], [5.96, 7.06, 16.72], [5.96, 0.49, 17.63], [5.96, 3.3, 18.54], [5.96, 6.11, 19.54], [5.96, 8.94, 20.45], [5.96, 2.35, 21.39], [5.96, 5.1, 22.36], [5.96, 7.96, 23.34], [1.49, 0.45, 3.07], [1.49, 7.06, 3.98], [1.49, 4.2, 4.97], [1.49, 1.42, 5.9], [1.49, 8.0, 6.86], [1.49, 5.21, 7.8], [1.49, 2.37, 8.84], [1.49, 8.98, 9.69], [1.49, 6.13, 10.77], [1.49, 0.26, 12.72], [1.49, 6.13, 14.66], [1.49, 8.98, 15.74], [1.49, 2.37, 16.59], [1.49, 5.21, 17.63], [1.49, 8.0, 18.57], [1.49, 1.42, 19.53], [1.49, 4.2, 20.46], [1.49, 7.06, 21.44], [1.49, 0.45, 22.36], [4.47, 0.45, 3.07], [4.47, 7.06, 3.99], [4.47, 4.2, 4.98], [4.47, 1.42, 5.9], [4.47, 8.0, 6.86], [4.44, 5.2, 7.82], [4.44, 2.36, 8.8], [4.46, 8.99, 9.69], [4.48, 6.16, 10.74], [4.43, 3.37, 11.43], [4.45, 0.47, 12.72], [4.43, 3.37, 14.0], [4.48, 6.16, 14.69], [4.46, 8.99, 15.74], [4.44, 2.36, 16.63], [4.45, 5.2, 17.61], [4.47, 8.0, 18.57], [4.47, 1.42, 19.53], [4.47, 4.2, 20.45], [4.47, 7.06, 21.44], [4.47, 0.45, 22.36], [7.44, 0.45, 3.07], [7.44, 7.06, 3.99], [7.44, 4.2, 4.98], [7.44, 1.42, 5.9], [7.45, 8.0, 6.86], [7.47, 5.2, 7.82], [7.47, 2.36, 8.8], [7.45, 8.99, 9.69], [7.44, 6.16, 10.74], [7.48, 3.37, 11.43], [7.46, 0.47, 12.72], [7.48, 3.37, 14.0], [7.44, 6.16, 14.69], [7.46, 8.99, 15.74], [7.48, 2.36, 16.63], [7.47, 5.2, 17.61], [7.45, 8.0, 18.57], [7.45, 1.42, 19.53], [7.45, 4.2, 20.45], [7.44, 7.06, 21.44], [7.44, 0.45, 22.36], [1.5, 3.08, 12.71]], "top_of_the_easiest_route_A": [[0.0, 4.36, 0.0], [0.0, 1.32, 1.29], [0.0, 1.32, 24.13], [2.98, 4.36, 0.0], [2.98, 1.32, 1.29], [2.98, 1.32, 24.13], [5.96, 4.36, 0.0], [5.96, 1.32, 1.29], [5.96, 1.32, 24.13], [1.49, 8.92, 0.0], [1.49, 6.07, 1.3], [1.49, 3.24, 1.94], [1.49, 3.24, 23.49], [1.49, 6.07, 24.12], [4.47, 8.92, 0.0], [4.47, 6.07, 1.3], [4.47, 3.24, 1.94], [4.47, 3.24, 23.49], [4.47, 6.07, 24.12], [7.45, 8.92, 0.0], [7.45, 6.07, 1.3], [7.45, 3.24, 1.94], [7.45, 3.24, 23.49], [7.45, 6.07, 24.12], [0.0, 7.95, 2.08], [-0.0, 5.09, 3.06], [-0.0, 2.33, 4.02], [-0.0, 8.91, 4.96], [-0.01, 6.08, 5.87], [-0.01, 3.26, 6.86], [-0.01, 0.44, 7.76], [-0.01, 7.02, 8.7], [0.04, 4.24, 9.71], [0.02, 1.4, 10.68], [0.0, 8.02, 11.44], [-0.01, 5.16, 12.75], [0.0, 8.16, 14.0], [-0.01, 1.51, 14.78], [-0.0, 4.36, 15.78], [-0.0, 7.13, 16.74], [0.01, 0.53, 17.66], [0.0, 3.35, 18.57], [0.0, 6.15, 19.57], [0.0, 8.97, 20.47], [0.0, 2.38, 21.4], [0.0, 5.12, 22.37], [0.0, 7.97, 23.35], [2.98, 7.95, 2.08], [2.98, 5.09, 3.06], [2.98, 2.33, 4.0], [2.98, 8.9, 4.95], [2.98, 6.08, 5.86], [2.98, 3.25, 6.81], [2.98, 0.42, 7.74], [2.98, 7.01, 8.69], [2.98, 4.24, 9.49], [2.98, 1.22, 10.52], [2.98, 7.98, 11.42], [2.98, 5.43, 12.97], [2.98, 8.17, 14.02], [2.98, 1.59, 14.69], [2.98, 4.37, 15.76], [2.98, 7.14, 16.75], [2.98, 0.55, 17.64], [2.98, 3.35, 18.56], [2.98, 6.15, 19.57], [2.98, 8.97, 20.46], [2.98, 2.38, 21.4], [2.98, 5.12, 22.37], [2.98, 7.97, 23.35], [5.96, 7.95, 2.08], [5.96, 5.09, 3.06], [5.96, 2.33, 4.02], [5.96, 8.91, 4.96], [5.97, 6.08, 5.87], [5.96, 3.26, 6.86], [5.96, 0.44, 7.76], [5.97, 7.02, 8.7], [5.91, 4.24, 9.71], [5.94, 1.4, 10.68], [5.95, 8.02, 11.44], [5.97, 5.17, 12.75], [5.96, 8.16, 14.0], [5.97, 1.51, 14.78], [5.96, 4.36, 15.78], [5.96, 7.13, 16.74], [5.95, 0.53, 17.66], [5.96, 3.35, 18.57], [5.96, 6.15, 19.57], [5.96, 8.97, 20.47], [5.96, 2.38, 21.4], [5.96, 5.12, 22.37], [5.96, 7.97, 23.35], [1.49, 0.43, 3.06], [1.49, 7.04, 3.98], [1.49, 4.17, 4.95], [1.49, 1.38, 5.88], [1.49, 7.96, 6.84], [1.45, 5.17, 7.75], [1.47, 2.31, 8.77], [1.44, 8.86, 9.64], [1.51, 6.05, 10.79], [1.52, 0.54, 12.69], [1.38, 3.43, 13.93], [1.44, 6.27, 14.76], [1.5, 9.06, 15.75], [1.5, 2.42, 16.65], [1.5, 5.26, 17.66], [1.49, 8.05, 18.59], [1.49, 1.46, 19.54], [1.49, 4.24, 20.47], [1.49, 7.08, 21.46], [1.49, 0.46, 22.37], [4.47, 0.43, 3.06], [4.47, 7.04, 3.98], [4.47, 4.17, 4.95], [4.47, 1.38, 5.88], [4.47, 7.96, 6.84], [4.51, 5.17, 7.75], [4.49, 2.31, 8.77], [4.51, 8.86, 9.64], [4.44, 6.05, 10.79], [4.44, 0.54, 12.69], [4.57, 3.43, 13.92], [4.52, 6.27, 14.76], [4.46, 9.06, 15.75], [4.46, 2.42, 16.65], [4.46, 5.26, 17.66], [4.47, 8.05, 18.59], [4.47, 1.46, 19.54], [4.47, 4.24, 20.47], [4.47, 7.08, 21.46], [4.47, 0.46, 22.37], [7.45, 0.43, 3.06], [7.45, 7.04, 3.97], [7.45, 4.18, 4.96], [7.45, 1.38, 5.88], [7.45, 7.96, 6.85], [7.45, 5.13, 7.85], [7.44, 2.32, 8.8], [7.44, 8.97, 9.71], [7.44, 6.12, 10.75], [7.44, 3.34, 11.42], [7.45, 0.51, 12.68], [7.45, 3.42, 14.01], [7.45, 6.23, 14.64], [7.45, 9.03, 15.77], [7.45, 2.4, 16.68], [7.45, 5.26, 17.66], [7.45, 8.05, 18.6], [7.45, 1.46, 19.55], [7.45, 4.23, 20.47], [7.45, 7.08, 21.46], [7.45, 0.46, 22.37], [2.97, 3.3, 11.73]]}, "run_times": ["search for forms and paths on the learned potential PET-MAD (155 atoms): 1,389 s on 16 vCPUs (AMD EPYC).", "force constants on the learned potential PET-MAD, from which DFT's optimiser starts, 6 runs (155 atoms): 50 to 217 s each on 8 vCPUs (AMD EPYC, Intel Xeon).", "r²SCAN relaxations of forms, paths and saddles in the DFT code, 6 runs (155 atoms): 18 to 96 s each on one H100.", "search for forms and paths on the learned potential PET-MAD, 6 runs (127 to 155 atoms): 3 to 245 s each on 8 vCPUs (AMD EPYC).", "r²SCAN single point, with a search for lower electronic states, in the DFT code, 10 runs (127 to 155 atoms): 31 to 65 s each on one H100.", "PBEsol stresses of the perfect crystal, for its lattice, in the DFT code (2 atoms): 10 s on 16 vCPUs (AMD EPYC).", "PBEsol single point, with a search for lower electronic states, in the DFT code, 6 runs (127 to 155 atoms): 18 to 22 s each on one H100.", "RPBE stresses of the perfect crystal, for its lattice, in the DFT code (2 atoms): 8 s on 16 vCPUs (AMD EPYC).", "RPBE single point, with a search for lower electronic states, in the DFT code, 6 runs (127 to 155 atoms): 19 to 26 s each on one H100.", "r²SCAN single point, with a search for lower electronic states, in the DFT code (156 atoms): 38 s on one H200.", "PBEsol single point, with a search for lower electronic states, in the DFT code (156 atoms): 18 s on one H200.", "RPBE single point, with a search for lower electronic states, in the DFT code (156 atoms): 21 s on one H200.", "r²SCAN relaxations of forms, paths and saddles in the DFT code, 4 runs (127 atoms): 224 to 516 s each on 8 vCPUs (AMD EPYC 9755).", "r²SCAN single point, with a search for lower electronic states, in the DFT code (128 atoms): 207 s on 16 vCPUs (AMD EPYC).", "PBEsol single point, with a search for lower electronic states, in the DFT code (128 atoms): 87 s on 16 vCPUs (AMD EPYC).", "RPBE single point, with a search for lower electronic states, in the DFT code (128 atoms): 80 s on 16 vCPUs (AMD EPYC)."]}